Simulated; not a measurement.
{"formula": "CaAl9ZrO15(BO3)", "space_group": "P6_3/m", "property": "effective masses", "method": {"name": "r²SCAN without spin–orbit coupling or phonons, as the bare bands' conductivity masses, averaged over each edge's carriers at 300 K", "program": "The DFT code and BoltzTraP2 26.3.1", "known_error": "We have no test on bands as narrow as its holes', whose masses depend strongly on the functional, and whose real carriers often hop as small polarons, while in our tests the electrons' masses of 12 semiconductors were 8% off HSE06's."}, "notes": ["A carrier's mass is the harmonic mean over directions.", "The distance to the next band is the least at one k-point, among the states within 0.1 eV of the edge.", "The calculated cell is nearly 3 copies of a smaller one. That folds the bands, so the next band can be the same one, brought from another wavevector.", "The remaining notes are on the crystal's structure and ground state.", "The gap in r²SCAN is typically 20 to 30% too narrow, by our tests."], "values": {"electron_mass_mₑ": 1.1, "electron_masses_by_direction_mₑ": {"in the ab plane": 1.7, "along c": 0.67}, "electron_density_of_states_mass_mₑ": 1.1, "effective_density_of_conduction_states_at_300_K_per_cm3": 3e+19, "distance_to_the_next_conduction_band_eV": 0.45, "hole_mass_mₑ": 8.4, "hole_masses_by_direction_mₑ": {"in the ab plane": 6.7, "along c": 17}, "hole_density_of_states_mass_mₑ": 16, "effective_density_of_valence_states_at_300_K_per_cm3": 1.6e+21, "distance_to_the_next_valence_band_eV": 0.0}, "structure": {"cell": {"a": 8.723, "c": 8.463}, "sites": [["Ca", "2b", 0, 0, 0], ["Al", "6h", 0.005, 0.3371, 0.25], ["Al", "12i", 0.0182, 0.3614, 0.5782], ["Zr", "2c", "1/3", "2/3", 0.25], ["B", "2d", "2/3", "1/3", 0.25], ["O", "6h", 0.1098, 0.781, 0.25], ["O", "6h", 0.5525, 0.3987, 0.25], ["O", "12i", 0.1071, 0.8071, 0.5821], ["O", "12i", 0.118, 0.5229, 0.0927]], "relaxed_in": "r²SCAN", "starting_structure": "a calculated one from the Materials Project"}, "ground_state": {"method": "r²SCAN", "program": "dft", "energy_above_hull_meV_per_atom": 0, "magnetic_order": "none"}, "notes_on_the_results": {"notes": ["The remaining notes are on the crystal's structure and ground state.", "The crystal's relaxation began in space group P6_3 with 60 atoms in the primitive cell, and ended within 0.03 Å of the higher symmetry of space group P6_3/m."]}, "run_times": {"this_property": ["r²SCAN single point with band energies, 5 runs (60 atoms, 3×3×3 k-mesh): from 13 s (bands at 15 k-points) to 79 s (bands at 218 k-points) on 16 vCPUs (AMD EPYC), summing to 4.5 min.", "BoltzTraP2, band interpolation and Boltzmann transport (60 atoms, 11 bands, 326 irreducible k-points): 4 s on 4 vCPUs (AMD EPYC).", "Together these used 72 vCPU-minutes."]}}